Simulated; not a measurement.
{"material": "amorphous SiO₂/largely crystalline HfO₂ with an oxide layer of 50% Dy and 50% Hg", "family": "dipole layers between amorphous silica and largely crystalline hafnia", "design": {"dopant": "Hg", "codopant": "Dy", "share": 50}, "added_cations_1e14_per_cm2": {"Dy": 3.63, "Hg": 3.63}, "method": "Learned potentials made this structure. NEP89 quenched the two films, and PET-MAD relaxed them, and then, with every mass set to 25 u, melted the middle of the stack at 5000 K, held it at 3200 K for 4.5 ps, cooled it to 1400 K in 9 ps and then to 100 K, and relaxed it. r²SCAN in our DFT code at 500 eV (PAW, Γ point, dipole correction) then relaxed it for up to 12 steps, towards 0.12 eV/Å. Atoms tagged 0 stayed where the potentials put them, and those tagged 2 moved as one body. The undoped stacks' and crystalline oxides' values were calculated beforehand in our DFT code, with the same PAW files. A threshold shift is the vacuum step of a blank, which is the same stack with a layer of HfO₂, less this stack's. The learned potential is poor for open 4f shells, so it melted Y in place of Dy, and only the DFT relaxation tells the two apart. There Dy is trivalent, with its 4f electrons held in the core, so their levels are left out of the gap.", "check_against_measurements": "This method missed its check: for six elements, differences between mean shifts were 0.32 V off, where 0.25 was allowed and predicting no change gives 0.44. That supports a large change's direction, and not its size. The other quantities are unchecked. Measured with Dy alone, in other stacks: about −0.25 V from a 1 nm cap, of which an unknown share reached the interface (Van Elshocht et al., Journal of Vacuum Science and Technology B 27, 209, 2009). No measured shift was compared for Hg.", "limits": "There is no silicon channel, gate metal or fixed charge, and the layer was put at the interface by hand. The potentials have no explicit long-range electrostatics. PET-MAD's energies favour large dipoles more than r²SCAN's do, so it probably exaggerates differences between layers. The slab's free faces can set its gap. The melt's height is fixed by an assumed volume for each oxide, which the added thickness mostly repeats.", "note": "This is one small glass. Its step scatters from glass to glass by 0.6 to 1.2 V, depending on the layer, so only the mean of many is a prediction. A state's shares are as our DFT code divides it among the atoms, and another division would give other shares.", "caution": "Some of these results are doubtful; see the notes after them.", "zero_of_the_shifts": "The blank only adds HfO₂ to HfO₂, which should shift nothing, yet its vacuum step lies 0.26 ± 0.05 V from that of the stack with no layer, for an unknown cause. So the zero of these shifts is unsure by about that much, and those from the blank were mostly more negative than the measured ones.", "r2SCAN": {"vacuum_step_hafnia_less_silica_eV": -2.771, "slab_gap_eV": 1.188, "highest_filled_state_shares": {"O": 0.91, "Si": 0.03, "Hf": 0.0, "Dy": 0.01, "Hg": 0.04}, "lowest_empty_state_shares": {"O": 0.47, "Si": 0.01, "Hf": 0.03, "Dy": 0.04, "Hg": 0.45}, "threshold_shift_V": 1.178, "largest_force_left_eV_per_angstrom": 0.482, "dopants": {"Dy": {"effective_coordination_number": 5.3, "oxygen_bond_angstrom": 2.251, "share_of_its_oxygens_on_Si": 0.4, "share_of_its_oxygens_on_Hf": 0.75}, "Hg": {"effective_coordination_number": 2.51, "oxygen_bond_angstrom": 2.13, "share_of_its_oxygens_on_Si": 0.14, "share_of_its_oxygens_on_Hf": 0.71}}, "Si_O_Si_bridges": 44, "oxygens_on_one_Si": 9, "O_O_bonds": 0}, "structure_from_the_learned_potentials": {"cell_angstrom": [10.5, 10.5, 29.0], "elements": "O O O Si O Si O Si O O O Si Si O Si O Si O O Si O O O Si Si O O O Si Si O Si O Si O Si O Si O Si O O Si O Si O O O O Si O O O O O O O O O O Si O Si O Si O O O O O Si O O O O O Hf O Hf Hf Hf Hf O O O O Hf O O Hf O O Hf O O Hf O O Hf O O O Hf O O O O Hf O Hf Hf O O O Hf O Hf O Hf O Hf O O Hf O O O O O O O O O O Hf Hf O Hf O Hf O O Hf O O Dy Dy O Hg O O O Dy O Dy Hg O O O Hg Hg O", "tags": "000101100101110000010110110111000110101010011011010010101100001101010001111121112211212122222212221121112121221222111212111222212112112122122112111111111111111111", "positions_angstrom": [[5.747, 2.725, 7.679], [1.735, 3.892, 5.71], [0.318, 4.396, 7.857], [6.196, 3.182, 9.24], [6.294, 5.914, 7.539], [4.548, 4.298, 11.672], [1.297, 4.276, 10.542], [0.259, 4.372, 6.229], [9.318, 0.576, 5.448], [9.131, 7.319, 11.884], [5.131, 6.697, 5.443], [0.133, 7.988, 11.977], [0.532, 5.08, 9.327], [1.568, 4.573, 13.305], [8.843, 1.992, 6.109], [10.344, 5.91, 5.826], [7.461, 5.685, 8.641], [9.013, 8.357, 6.088], [1.593, 8.544, 7.812], [6.288, 9.289, 11.256], [6.5, 4.325, 5.488], [5.575, 8.992, 9.838], [10.087, 9.791, 12.137], [5.953, 2.95, 6.09], [1.567, 7.954, 9.336], [5.926, 8.187, 12.33], [3.918, 0.04, 8.675], [9.645, 5.446, 10.031], [2.27, 5.051, 14.698], [4.214, 8.95, 9.029], [9.634, 3.344, 5.619], [9.035, 6.769, 6.29], [1.346, 0.962, 8.481], [1.816, 5.213, 11.802], [6.493, 2.542, 13.112], [6.416, 5.857, 5.909], [0.46, 8.51, 10.363], [2.049, 9.017, 6.33], [6.64, 2.018, 10.278], [10.226, 0.905, 8.512], [7.327, 6.399, 10.094], [4.352, 7.884, 7.782], [3.193, 3.701, 6.438], [1.437, 6.38, 9.017], [8.58, 6.018, 11.113], [0.735, 9.336, 5.472], [3.014, 8.376, 9.947], [3.398, 5.449, 11.54], [9.304, 1.963, 7.678], [6.766, 1.568, 11.852], [8.743, 6.346, 7.863], [9.842, 10.011, 7.785], [0.844, 2.936, 17.814], [4.4, 3.028, 5.525], [7.84, 9.524, 10.754], [3.531, 5.275, 6.919], [5.113, 4.039, 10.121], [3.983, 2.987, 12.394], [7.236, 1.981, 5.773], [2.794, 10.474, 6.437], [9.833, 9.723, 6.185], [7.792, 6.409, 5.335], [9.011, 0.041, 11.169], [8.332, 1.173, 12.118], [3.943, 6.858, 6.545], [9.746, 0.873, 10.021], [7.516, 4.09, 8.958], [0.514, 8.187, 13.588], [2.828, 7.73, 5.732], [3.059, 2.506, 7.56], [2.815, 0.906, 7.79], [5.853, 0.23, 11.954], [7.448, 8.461, 18.026], [7.251, 5.929, 17.384], [2.013, 5.419, 19.131], [0.535, 7.789, 17.985], [0.484, 5.581, 23.235], [8.669, 3.466, 14.897], [0.402, 1.757, 19.44], [2.224, 9.148, 18.282], [2.235, 8.246, 22.13], [7.483, 5.582, 23.235], [2.071, 9.198, 16.314], [2.243, 7.952, 20.032], [7.485, 6.834, 21.651], [5.868, 8.32, 15.664], [9.233, 8.245, 22.133], [8.269, 4.848, 12.156], [7.482, 4.11, 21.847], [5.73, 2.994, 22.137], [0.483, 9.36, 21.847], [9.232, 4.434, 23.662], [7.485, 0.329, 23.241], [7.481, 1.583, 21.659], [8.762, 0.575, 18.619], [0.484, 0.328, 23.241], [5.738, 9.682, 23.662], [2.233, 4.432, 23.664], [2.532, 4.276, 17.51], [2.232, 2.473, 20.004], [7.486, 9.363, 21.844], [9.314, 8.35, 16.175], [7.432, 1.851, 19.44], [0.654, 10.354, 18.868], [5.728, 1.626, 23.613], [7.255, 6.306, 14.477], [2.232, 6.874, 23.602], [0.401, 6.568, 19.587], [5.733, 6.877, 23.605], [3.982, 5.582, 23.233], [5.854, 4.384, 17.479], [3.98, 4.108, 21.845], [9.231, 9.68, 23.665], [9.235, 1.624, 23.613], [7.408, 6.778, 19.411], [9.168, 5.705, 19.424], [7.318, 4.382, 13.822], [2.231, 1.622, 23.616], [9.393, 9.244, 18.153], [5.731, 4.436, 23.659], [4.164, 1.726, 19.47], [9.5, 0.668, 15.941], [5.726, 2.87, 20.118], [2.231, 2.991, 22.14], [0.483, 6.833, 21.65], [3.984, 6.834, 21.65], [2.236, 9.68, 23.66], [7.235, 3.005, 17.866], [9.236, 6.875, 23.607], [9.27, 8.221, 19.944], [4.107, 3.036, 17.925], [0.483, 1.582, 21.658], [4.074, 5.564, 17.573], [5.706, 7.924, 20.057], [9.231, 2.994, 22.139], [4.118, 6.688, 19.416], [3.98, 1.583, 21.658], [5.736, 8.246, 22.131], [9.271, 2.732, 20.062], [3.986, 0.329, 23.24], [3.988, 9.362, 21.846], [3.424, 0.241, 18.354], [7.537, 7.408, 16.095], [0.483, 4.108, 21.848], [3.038, 6.46, 14.5], [4.603, 2.514, 14.432], [0.941, 7.596, 15.563], [3.052, 3.815, 15.424], [9.931, 3.228, 16.376], [5.462, 0.913, 15.836], [5.553, 5.052, 12.747], [1.135, 6.649, 11.786], [5.35, 9.706, 17.425], [1.265, 5.369, 16.007], [5.146, 6.999, 13.843], [2.186, 0.693, 15.044], [3.975, 8.116, 18.056], [5.867, 4.054, 15.48], [5.824, 5.486, 19.409], [9.926, 10.372, 14.13], [7.479, 1.071, 15.816], [5.898, 0.564, 19.06]]}, "structure_after_r2SCAN": {"cell_angstrom": [10.5, 10.5, 29.0], "elements": "O O O Si O Si O Si O O O Si Si O Si O Si O O Si O O O Si Si O O O Si Si O Si O Si O Si O Si O Si O O Si O Si O O O O Si O O O O O O O O O O Si O Si O Si O O O O O Si O O O O O Hf O Hf Hf Hf Hf O O O O Hf O O Hf O O Hf O O Hf O O Hf O O O Hf O O O O Hf O Hf Hf O O O Hf O Hf O Hf O Hf O O Hf O O O O O O O O O O Hf Hf O Hf O Hf O O Hf O O Dy Dy O Hg O O O Dy O Dy Hg O O O Hg Hg O", "tags": "000101100101110000010110110111000110101010011011010010101100001101010001111121112211212122222212221121112121221222111212111222212112112122122112111111111111111111", "positions_angstrom": [[5.747, 2.725, 7.679], [1.735, 3.892, 5.71], [0.318, 4.396, 7.857], [6.24, 3.114, 9.2], [6.294, 5.914, 7.539], [4.556, 4.102, 11.642], [1.298, 4.128, 10.473], [0.259, 4.372, 6.229], [9.318, 0.576, 5.448], [9.249, 7.235, 11.981], [5.131, 6.697, 5.443], [0.282, 7.867, 11.88], [0.634, 5.061, 9.285], [1.541, 4.36, 13.264], [8.843, 1.992, 6.109], [10.344, 5.91, 5.826], [7.461, 5.685, 8.641], [9.013, 8.357, 6.088], [1.593, 8.544, 7.812], [6.368, 9.16, 11.112], [6.5, 4.325, 5.488], [5.658, 8.954, 9.695], [10.115, 9.669, 12.07], [5.953, 2.95, 6.09], [1.679, 7.884, 9.285], [6.018, 8.024, 12.156], [3.918, 0.04, 8.675], [9.788, 5.576, 9.96], [2.341, 4.735, 14.625], [4.239, 8.962, 8.991], [9.634, 3.344, 5.619], [9.035, 6.769, 6.29], [1.346, 0.962, 8.481], [1.82, 5.007, 11.754], [6.503, 2.404, 12.942], [6.416, 5.857, 5.909], [0.532, 8.365, 10.308], [2.049, 9.017, 6.33], [6.745, 1.905, 10.167], [10.226, 0.905, 8.512], [7.406, 6.384, 10.118], [4.352, 7.884, 7.782], [3.193, 3.701, 6.438], [1.648, 6.294, 9.013], [8.708, 6.006, 11.061], [0.735, 9.336, 5.472], [3.077, 8.372, 9.956], [3.406, 5.248, 11.544], [9.304, 1.963, 7.678], [6.803, 1.404, 11.711], [8.743, 6.346, 7.863], [9.842, 10.011, 7.785], [1.121, 2.634, 17.203], [4.4, 3.028, 5.525], [7.924, 9.399, 10.643], [3.531, 5.275, 6.919], [5.093, 3.825, 10.115], [3.992, 2.862, 12.483], [7.236, 1.981, 5.773], [2.794, 10.474, 6.437], [9.833, 9.723, 6.185], [7.792, 6.409, 5.335], [9.055, -0.066, 11.11], [8.338, 1.009, 12.093], [3.943, 6.858, 6.545], [9.786, 0.847, 10.035], [7.516, 4.09, 8.958], [1.011, 8.259, 13.325], [2.828, 7.73, 5.732], [3.059, 2.506, 7.56], [2.815, 0.906, 7.79], [5.895, 0.077, 11.828], [7.902, 8.499, 17.509], [7.546, 5.906, 17.0], [2.333, 5.436, 18.877], [0.958, 7.842, 17.475], [0.859, 5.712, 22.704], [8.7, 2.991, 14.536], [0.648, 1.684, 19.026], [2.631, 9.119, 17.838], [2.61, 8.376, 21.599], [7.858, 5.713, 22.704], [2.343, 9.481, 15.762], [2.651, 8.037, 19.537], [7.859, 6.965, 21.12], [6.21, 8.187, 15.319], [9.608, 8.376, 21.602], [8.47, 4.702, 11.974], [7.856, 4.241, 21.316], [6.105, 3.125, 21.606], [0.857, 9.491, 21.316], [9.606, 4.565, 23.131], [7.859, 0.46, 22.71], [7.856, 1.714, 21.128], [9.298, 0.553, 18.51], [0.858, 0.459, 22.71], [6.113, 9.813, 23.131], [2.608, 4.563, 23.134], [2.819, 4.032, 17.492], [2.596, 2.658, 19.316], [7.861, 9.494, 21.313], [9.735, 8.146, 15.664], [7.854, 1.866, 18.989], [1.11, 10.362, 18.327], [6.103, 1.757, 23.082], [7.448, 6.105, 14.164], [2.606, 7.005, 23.072], [0.706, 6.63, 19.1], [6.108, 7.008, 23.074], [4.357, 5.712, 22.702], [6.21, 4.304, 17.284], [4.354, 4.239, 21.314], [9.606, 9.811, 23.134], [9.61, 1.755, 23.082], [7.805, 6.857, 18.925], [9.519, 5.736, 18.896], [7.428, 4.194, 13.517], [2.605, 1.753, 23.085], [9.823, 9.296, 17.559], [6.105, 4.567, 23.128], [4.618, 1.65, 19.005], [9.816, 0.364, 15.954], [6.113, 2.988, 19.516], [2.606, 3.122, 21.609], [0.858, 6.964, 21.119], [4.358, 6.965, 21.119], [2.61, 9.81, 23.129], [7.709, 2.942, 17.353], [9.61, 7.006, 23.076], [9.678, 8.262, 19.426], [4.518, 2.833, 17.413], [0.858, 1.712, 21.127], [4.356, 5.335, 17.346], [6.02, 8.083, 19.422], [9.606, 3.124, 21.608], [4.466, 6.688, 18.96], [4.355, 1.714, 21.127], [6.111, 8.376, 21.6], [9.649, 2.886, 19.529], [4.36, 0.46, 22.709], [4.362, 9.492, 21.316], [3.894, 0.113, 17.972], [7.902, 7.299, 15.631], [0.858, 4.239, 21.317], [3.236, 6.084, 14.405], [4.818, 2.355, 14.44], [1.406, 7.504, 15.192], [3.006, 3.385, 15.304], [10.088, 3.296, 15.928], [5.738, 0.633, 15.583], [5.677, 4.891, 12.565], [1.143, 6.432, 11.768], [5.828, 9.484, 17.152], [1.442, 5.199, 15.962], [5.324, 6.814, 13.658], [1.889, 1.002, 15.868], [4.217, 7.94, 17.392], [6.024, 3.986, 15.27], [6.202, 5.586, 19.067], [10.041, 10.196, 14.021], [7.75, 1.13, 15.539], [6.338, 0.554, 18.69]]}, "notes_on_the_results": {"known_limit": "Where our DFT code holds a lanthanide's 4f shell in the core, it uses pslibrary's PAW files with an added f projector. That projector was set by agreement with VASP, so a repeat in VASP isn't wholly independent. "}, "run_times": ["melt and quench of 2 cells with the learned potential PET-MAD, 64 runs (162 atoms): 2,277 to 5,205 s each on 4 vCPUs (AMD EPYC, Intel Xeon).", "r²SCAN relaxation in our DFT code, 122 runs (162 atoms): 187 to 1,549 s each on 16 vCPUs (AMD EPYC, Intel Xeon).", "HSE06 single point in our DFT code, 3 runs (162 atoms): 560 to 1,473 s each on 16 vCPUs (AMD EPYC, Intel Xeon)."]}